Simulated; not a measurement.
{"formula": "IrCuIn4", "space_group": "I4/mcm", "property": "electric field gradients and quadrupole couplings", "method": {"name": "r²SCAN", "program": "dft", "known_error": "In our tests on 74 crystals, 83 quadrupole couplings of various elements lay typically 10% from the measured ones, and within 25% four times in five, though small ones can be far off."}, "notes": ["Spin–orbit coupling is left out, which can move the gradients at and beside Ir and In. In our tests it moved some heavy elements' by next to nothing, and Bi's in Bi₂Se₃ by over half."], "caution": "Some of these results are doubtful; see the notes after them.", "structure": {"cell": {"a": 6.595, "c": 11.045}, "sites": [["Ir", "4a", 0, 0, 0.25], ["Cu", "4c", 0, 0, 0], ["In", "16l", 0.1658, 0.6658, 0.1321]], "relaxed_in": "r²SCAN", "starting_structure": "a calculated one from the Alexandria database"}, "values": {"sites": null}, "ground_state": {"method": "r²SCAN", "program": "dft", "energy_above_hull_meV_per_atom": 59, "magnetic_order": "none"}, "notes_on_the_results": {"notes": ["The gradients are for atoms at rest. Vzz is the tensor's principal value of largest size, in 10²¹ V/m², and η its asymmetry. C_Q is the size of eQVzz/h, for ¹⁹¹Ir, which has spin 3/2 and Q = +816 mb (Stone, IAEA, INDC(NDS)-0833, 2021). None is given as a value, since a gradient at Ir didn't settle.", "The gradient at Ir didn't settle, since its Vzz of about −0.12 changes by 0.46 on a coarser mesh of k-points.", "Vzz at other sites: Cu −5.10, In +14.8.", "At another element's site that isn't called unsure, a coarser mesh of k-points may change the gradient by up to a quarter, or by 0.04 × 10²¹ V/m² where it is small."]}, "run_times": {"this_property": ["r²SCAN single point with electric field gradients (12 atoms, 800 k-points, 800 eV cutoff): 20 s on 16 vCPUs (AMD EPYC).", "r²SCAN single point with electric field gradients (12 atoms, 432 k-points, 800 eV cutoff): 2.4 min on 4 vCPUs (Intel Xeon).", "Together these used 15 vCPU-minutes."]}}